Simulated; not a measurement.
{"formula": "C14H14N2Na2O5", "space_group": "Pc", "property": "Bader charges", "method": {"name": "r²SCAN+rVV10, with Bader's analysis of the density", "program": "our DFT code", "known_error": "In our tests on over 100 crystals, our DFT code's and VASP's mean charges of an element differed by 0.01 e in the median, and by about 0.3 e at most, in perchlorates, where our DFT code's match a calculation with all the electrons."}, "notes": ["Sites are numbered by element in the order of the structure's list, and are given only where an element's atoms differ by 0.05 e or more.", "A Bader charge is not an oxidation state: in a salt it's usually smaller, and in an alloy it also counts how the atoms share the space.", "Our own script averages the atoms' charges, and gives any maximum of the density on a bond between two like atoms of a non-metal or metalloid to those atoms.", "The remaining notes are on the crystal's structure and ground state.", "The gap in r²SCAN+rVV10 is typically 20 to 30% too narrow, by our tests."], "values": {"mean_charges_e": {"Na": 0.89, "C": 0.27, "O": -1.31, "N": -1.24, "H": 0.24}, "charges_of_unlike_sites_e": {"C1": 1.68, "C2": -0.02, "C3": 0.46, "C4": -0.06, "C5": -0.04, "C6": -0.04, "C7": -0.05, "C8": -0.04, "C9": -0.04, "C10": -0.04, "C11": -0.06, "C12": 0.42, "C13": -0.04, "C14": 1.69, "H1": 0.61, "H2": 0.62, "H3": 0.46, "H4": 0.43, "H5": 0.09, "H6": 0.05, "H7": 0.03, "H8": 0.04, "H9": 0.06, "H10": 0.04, "H11": 0.04, "H12": 0.08, "H13": 0.41, "H14": 0.45}, "mean_basin_volumes_Å3": {"Na": 8.3, "C": 9.8, "O": 15.9, "N": 14.8, "H": 4.9}}, "structure": {"cell": {"a": 15.301, "b": 5.631, "c": 7.904, "beta": 103.16}, "sites": [["Na", "2a", 0.0008, 0.0977, 0.0073], ["Na", "2a", 0.1184, 0.3603, 0.4078], ["C", "2a", 0.2016, 0.159, 0.07], ["C", "2a", 0.2957, 0.1897, 0.1714], ["C", "2a", 0.3231, 0.3896, 0.279], ["C", "2a", 0.3605, 0.0234, 0.1507], ["C", "2a", 0.4143, 0.4134, 0.3618], ["C", "2a", 0.45, 0.048, 0.2334], ["C", "2a", 0.4766, 0.2458, 0.3392], ["C", "2a", 0.638, 0.2739, 0.0721], ["C", "2a", 0.6693, 0.4727, 0.1733], ["C", "2a", 0.6976, 0.1054, 0.0389], ["C", "2a", 0.7608, 0.5007, 0.2361], ["C", "2a", 0.7903, 0.1272, 0.107], ["C", "2a", 0.8228, 0.3321, 0.2055], ["C", "2a", 0.9204, 0.375, 0.2774], ["O", "2a", 0.0751, 0.2246, 0.6785], ["O", "2a", 0.1405, 0.2968, 0.0983], ["O", "2a", 0.1855, 0.0008, 0.9532], ["O", "2a", 0.9462, 0.4172, 0.8279], ["O", "2a", 0.9747, 0.2033, 0.2838], ["N", "2a", 0.264, 0.4405, 0.8089], ["N", "2a", 0.8464, 0.0467, 0.5665], ["H", "2a", 0.0296, 0.3059, 0.7267], ["H", "2a", 0.1121, 0.134, 0.7762], ["H", "2a", 0.2049, 0.4329, 0.7203], ["H", "2a", 0.2914, 0.281, 0.8487], ["H", "2a", 0.3386, 0.126, 0.5652], ["H", "2a", 0.4343, 0.433, 0.9447], ["H", "2a", 0.4986, 0.0832, 0.7136], ["H", "2a", 0.5466, 0.271, 0.4033], ["H", "2a", 0.5666, 0.2481, 0.0208], ["H", "2a", 0.623, 0.3968, 0.703], ["H", "2a", 0.6735, 0.0495, 0.4601], ["H", "2a", 0.7868, 0.3449, 0.8128], ["H", "2a", 0.8118, 0.1904, 0.5102], ["H", "2a", 0.8957, 0.0966, 0.6691]], "relaxed_in": "r²SCAN+rVV10", "starting_structure": "a measured one from the Crystallography Open Database"}, "ground_state": {"method": "r²SCAN+rVV10", "program": "our DFT code", "energy_above_hull_meV_per_atom": 117, "magnetic_order": "none"}, "notes_on_the_results": {"notes": ["The remaining notes are on the crystal's structure and ground state.", "Its volume ends 5% smaller than in the measured structure from which it began. The calculation leaves out thermal and zero-point expansion."]}, "run_times": {"this_property": ["Our DFT code, r²SCAN+rVV10 single point with Bader charges (74 atoms, 60 k-points): 60 s on 16 vCPUs (AMD EPYC)."]}}